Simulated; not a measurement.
{"formula": "CsTbZnTeSe2", "space_group": "Cmcm", "property": "band gap", "method": {"name": "HSE06, without phonons or spin–orbit coupling, but for the values that name the coupling", "program": "our DFT code", "known_error": "In our tests on six semiconductors with 4f electrons in the core, HSE06's gap was narrower than the measured one, mostly an edge of absorption, by 0.35 eV on average and by up to 0.6."}, "notes": ["Real 4f levels can lie within the gap, and absorb light below it.", "Coordinates of k are in the reciprocal axes of the conventional cell.", "The remaining notes are on the crystal's structure and ground state.", "Tb is calculated as trivalent, with its 4f electrons held in the core, so their moment and levels are left out. Its PAW file is pslibrary's, regenerated with an added f projector that was set by agreement with VASP.", "The ground state's values with spin–orbit coupling are our DFT code's without it, plus the changes that VASP finds in r²SCAN, since our DFT code can't add it with our PAW files that hold 4f electrons in the core."], "caution": "The crystal's structure or ground state is in some doubt; see the notes after the results.", "values": {"band_gap_eV": 2.66, "gap_type": "indirect", "valence_top_at": "Γ", "conduction_bottom_at": "zone-boundary point k = (0, 1, 0)", "least_direct_gap_eV": 2.76, "least_direct_gap_at": "zone-boundary point k = (0, 1, 0)", "band_gap_with_spin_orbit_eV": 2.51, "least_direct_gap_with_spin_orbit_eV": 2.58}, "structure": {"cell": {"a": 4.213, "b": 16.527, "c": 11.352}, "sites": [["Cs", "4c", 0, 0.2379, 0.25], ["Tb", "4a", 0, 0, 0], ["Zn", "4c", 0, 0.5305, 0.25], ["Te", "4c", 0, 0.9279, 0.25], ["Se", "8f", 0, 0.3908, 0.5683]], "relaxed_in": "r²SCAN+rVV10", "starting_structure": "a calculated one from the Open Quantum Materials Database"}, "ground_state": {"method": "r²SCAN+rVV10", "program": "our DFT code", "energy_above_hull_meV_per_atom": 20, "band_gap_eV": 2.24, "band_gap_with_spin_orbit_eV": 2.09, "magnetic_order_without_4f_moments": "none"}, "notes_on_the_results": {"notes": ["The gap with spin–orbit coupling is HSE06's, less the 0.15 eV that the coupling takes from the gap in VASP's r²SCAN on this structure. That is only an estimate, and may be too wide, since VASP's band edges weren't searched for. The least direct gap with it is estimated in the same way. The coupling can't be added in our DFT code, since our PAW files with 4f electrons in the core are only scalar-relativistic.", "The remaining notes are on the crystal's structure and ground state.", "The ground state's band edges weren't searched for again with spin–orbit coupling, so its gap with that may be too wide."]}, "run_times": {"this_property": ["Our DFT code, HSE06 single point with band energies (12 atoms, 24 k-points, bands at 3 k-points): 1.8 min on 16 vCPUs (Intel Xeon)."]}}